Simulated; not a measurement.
{"formula": "BaCoIrP2", "space_group": "I-4m2", "property": "plasma frequency and Fermi velocity", "method": {"name": "r²SCAN", "program": "The DFT code and BoltzTraP2 26.3.1", "known_error": "In our tests on 28 metals, its plasma frequencies missed the measured ones by 13% in the median and were mostly too high, most of all in the magnets Fe and FeSn, at 1.7 and 2.6 times the measured."}, "notes": ["BoltzTraP2 interpolated the bands from 210 irreducible k-points. The sums over the Fermi surface are at 300 K, without spin–orbit coupling. The plasma frequency is Drude's, unscreened. All electrons are taken to have one mean free path λ, which isn't calculated. Correlations that make electrons heavier are left out.", "The remaining notes are on the crystal's structure and ground state.", "r²SCAN puts the magnetic metals Cr, Fe and Co too low in energy beside many of their compounds, so one that has been made can seem unstable, most of all where that element is among its competing phases."], "values": {"plasma_frequency_eV": 4.1, "rms_fermi_velocity_1e5_m_per_s": 4.75, "resistivity_times_mean_free_path_1e-16_ohm_m2": 14.7, "lowest_plasma_frequency_eV": 3.73, "highest_plasma_frequency_eV": 4.28, "resistivity_times_mean_free_path_along_best_axis_1e-16_ohm_m2": 13.6, "resistivity_times_mean_free_path_along_worst_axis_1e-16_ohm_m2": 17.3}, "structure": {"cell": {"a": 3.828, "c": 12.844}, "sites": [["Ba", "2a", 0, 0, 0], ["Co", "2c", 0, 0.5, 0.25], ["Ir", "2d", 0, 0.5, 0.75], ["P", "4e", 0, 0, 0.348]], "relaxed_in": "r²SCAN", "starting_structure": "a calculated one from the Alexandria database"}, "ground_state": {"method": "r²SCAN", "program": "dft", "energy_above_hull_meV_per_atom": 28, "magnetic_order": "none"}, "notes_on_the_results": {"notes": ["The plasma frequency is 4.28 eV in the ab plane and 3.73 along c, with a root mean square of 4.10. On their own k-mesh, these sums have 0.54 states per eV and atom at the Fermi level.", "The resistivity times λ is 13.6 × 10⁻¹⁶ Ω m² in the ab plane and 17.3 along c, with a harmonic mean of 14.7."]}, "run_times": {"this_property": ["r²SCAN single point with band energies, 3 runs (5 atoms, 512 k-points): from 17 s (bands at 87 k-points) to 30 s (bands at 320 k-points) on 4 vCPUs (AMD EPYC), summing to 71 s.", "BoltzTraP2, band interpolation and Boltzmann transport, 2 runs (5 atoms, 3 bands): 4 s (87 irreducible k-points) and 4 s (210 irreducible k-points) on 4 vCPUs (AMD EPYC).", "Together these used 5.3 vCPU-minutes."]}}